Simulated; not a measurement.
{"material": "amorphous SiO₂/largely crystalline HfO₂ with an oxide layer of 50% Al and 50% Ho, at 10.9×10¹⁴ cations/cm²", "family": "thinner and thicker dipole layers between amorphous silica and largely crystalline hafnia", "design": {"dopant": "Al", "codopant": "Ho", "share": 50, "cations": 12}, "added_cations_1e14_per_cm2": {"Al": 5.44, "Ho": 5.44}, "method": "Learned potentials made this structure. NEP89 quenched the two films, and PET-MAD relaxed them, and then, with every mass set to 25 u, melted the middle of the stack at 5000 K, held it at 3200 K for 4.5 ps, cooled it to 1400 K in 9 ps and then to 100 K, and relaxed it. r²SCAN in our DFT code at 500 eV (PAW, Γ point, dipole correction) then relaxed it for up to 12 steps, towards 0.12 eV/Å. Atoms tagged 0 stayed where the potentials put them, and those tagged 2 moved as one body. The undoped stacks' and crystalline oxides' values were calculated beforehand in our DFT code, with the same PAW files. A threshold shift is the vacuum step of a blank, which is the same stack with a layer of HfO₂, less this stack's. The learned potential is poor for open 4f shells, so it melted Y in place of Ho, and only the DFT relaxation tells the two apart. There Ho is trivalent, with its 4f electrons held in the core, so their levels are left out of the gap. The blank's layer has as many cations as this one. What HSE06 adds to the blank is taken from a blank with eight. No cell was tested for whether bonds still join the silica to the hafnia.", "check_against_measurements": "At this dose the method failed its check. With La, Al and Y, mean shifts from the blank were 0.37 V off, where predicting no shift gives 0.29, though the three came out in the measured order. From the stack with no layer, which wasn't the check's zero, they were 0.20 V off. The measured values were interpolated or scaled from other doses, and the other elements and quantities are unchecked at this one. Measured with Al alone, in other stacks: +40 mV for each 10¹⁴/cm² (Suarez-Segovia et al., IEEE Electron Device Letters), and +0.12 V for 0.56 nm of its oxide (Zheng et al., IEEE Transactions on Electron Devices, 2022). No measured shift was compared for Ho.", "limits": "There is no silicon channel, gate metal or fixed charge, and the layer was put at the interface by hand. The potentials have no explicit long-range electrostatics. PET-MAD's energies favour large dipoles more than r²SCAN's do, so it probably exaggerates differences between layers. The slab's free faces can set its gap. The melt's height is fixed by an assumed volume for each oxide, which the added thickness mostly repeats.", "note": "This is one small glass. Its step scatters from glass to glass by 0.6 to 1.2 V, depending on the layer, so only the mean of many is a prediction. A state's shares are as our DFT code divides it among the atoms, and another division would give other shares.", "caution": "Some of these results are doubtful; see the notes after them.", "zero_of_the_shifts": "The blank only adds HfO₂ to HfO₂, which should shift nothing, yet its vacuum step lies 0.41 ± 0.05 V from that of the stack with no layer, for an unknown cause. So the zero of these shifts is unsure by about that much, and those from the blank were mostly more negative than the measured ones. This layer's mean shift is negative from the blank and positive from the stack with no layer, so the calculation doesn't show which way it moves a threshold.", "threshold_shift_of_all_cells_V": {"mean": -0.282, "standard_error": 0.087, "cells": 128, "mean_from_the_stack_with_no_layer": 0.128}, "r2SCAN": {"vacuum_step_hafnia_less_silica_eV": -2.152, "slab_gap_eV": 4.022, "highest_filled_state_shares": {"O": 0.96, "Si": 0.03, "Hf": 0.0, "Ho": 0.0, "Al": 0.01}, "lowest_empty_state_shares": {"O": 0.39, "Si": 0.0, "Hf": 0.61, "Ho": 0.0, "Al": 0.0}, "threshold_shift_V": 0.435, "largest_force_left_eV_per_angstrom": 0.084, "dopants": {"Al": {"effective_coordination_number": 4.06, "oxygen_bond_angstrom": 1.777, "share_of_its_oxygens_on_Si": 0.52, "share_of_its_oxygens_on_Hf": 0.48}, "Ho": {"effective_coordination_number": 5.46, "oxygen_bond_angstrom": 2.267, "share_of_its_oxygens_on_Si": 0.56, "share_of_its_oxygens_on_Hf": 0.4}}, "Si_O_Si_bridges": 39, "oxygens_on_one_Si": 19, "O_O_bonds": 0}, "structure_from_the_learned_potentials": {"cell_angstrom": [10.5, 10.5, 30.0], "elements": "O O Si O O O O O O Si Si Si Si O O Si O Si O O O Si Si O O Si O O Si O O O O Si O Si Si O O Si O O O O O O O O Si O O O Si O O O O Si Si Si Si O Si Si O O O O O Si O O Hf O O Hf O Hf Hf O O O Hf Hf O O Hf O Hf O Hf O O O Hf O Hf O O O O O Hf O O O O O O O O O O O O O O O O Hf O O Hf Hf O O O Hf O O Hf Hf O O O Hf O O Hf Hf O Hf Hf Hf O O Ho O Ho Ho O O O O Ho Al Al Ho Al O Al O O Ho O Al Al O O O O O O O", "tags": "110010010100100011101110111010101001111001101001011001010110000100111010212121212121211122222212111112212222111211112111111211222211222212212122111111111111111111111111111111", "positions_angstrom": [[1.622, 5.358, 18.531], [4.348, 8.631, 10.026], [0.344, 5.976, 6.353], [9.718, 9.804, 5.542], [5.022, 1.783, 10.417], [4.152, 6.838, 8.04], [7.251, 0.693, 5.426], [9.366, 2.391, 10.094], [0.529, 8.757, 7.66], [9.711, 8.217, 11.456], [0.458, 9.596, 9.032], [3.5, 6.407, 6.613], [4.35, 5.67, 11.462], [6.832, 5.11, 6.903], [0.654, 3.058, 8.085], [5.507, 4.121, 6.772], [7.364, 1.7, 11.765], [9.82, 1.7, 14.447], [7.914, 5.753, 9.21], [6.113, 8.684, 8.046], [4.024, 10.223, 14.475], [5.267, 3.287, 9.829], [8.078, 2.936, 10.94], [4.323, 5.068, 6.156], [8.848, 3.002, 14.445], [2.912, 8.434, 10.795], [3.761, 5.266, 12.963], [5.189, 3.599, 8.28], [0.369, 2.134, 9.443], [5.562, 2.706, 5.9], [0.706, 4.346, 12.611], [8.28, 10.356, 7.629], [8.661, 0.501, 14.683], [6.818, 10.139, 8.312], [4.544, 0.043, 5.51], [5.938, 7.454, 14.272], [4.365, 9.537, 13.046], [6.85, 10.409, 9.912], [9.765, 9.042, 10.009], [5.759, 1.071, 6.063], [3.595, 9.379, 7.66], [3.101, 6.779, 11.148], [6.865, 3.484, 10.021], [9.48, 6.137, 7.283], [6.873, 8.781, 14.364], [8.721, 3.647, 7.633], [3.735, 7.748, 5.651], [1.812, 9.078, 9.829], [0.486, 8.895, 6.026], [1.331, 2.41, 10.768], [8.622, 6.995, 11.638], [1.92, 6.02, 6.831], [4.563, 8.34, 8.464], [8.283, 4.326, 11.789], [1.916, 9.595, 5.581], [4.232, 4.281, 10.599], [0.292, 7.362, 5.457], [6.153, 0.795, 11.076], [10.444, 7.565, 15.769], [8.717, 0.44, 6.158], [3.476, 9.358, 6.032], [0.119, 4.393, 5.874], [10.071, 3.192, 6.868], [1.207, 2.817, 12.391], [9.642, 1.796, 6.156], [0.574, 0.648, 8.656], [2.581, 2.676, 13.38], [3.008, 9.338, 12.152], [4.818, 7.971, 13.192], [8.234, 5.179, 7.77], [0.668, 7.603, 11.805], [5.866, 0.78, 7.659], [6.794, 5.991, 23.047], [8.445, 1.684, 17.15], [5.045, 7.105, 22.756], [6.973, 1.882, 18.8], [6.793, 4.618, 24.52], [5.073, 4.772, 20.333], [1.547, 3.328, 24.148], [6.7, 8.577, 20.743], [3.296, 4.619, 24.518], [4.908, 8.672, 18.933], [8.545, 8.578, 24.143], [5.206, 10.027, 20.414], [1.548, 9.833, 22.561], [7.833, 10.437, 18.848], [8.382, 4.34, 20.444], [6.84, 0.646, 20.953], [3.294, 5.991, 23.045], [3.294, 9.868, 24.519], [10.295, 0.745, 23.043], [10.295, 4.621, 24.52], [3.295, 2.178, 24.574], [6.795, 7.428, 24.572], [1.793, 4.48, 20.331], [1.546, 4.582, 22.564], [10.39, 6.972, 19.265], [6.86, 5.826, 20.863], [10.403, 5.498, 20.784], [1.401, 0.494, 18.833], [5.028, 3.474, 14.946], [8.543, 4.583, 22.565], [8.545, 3.327, 24.147], [10.35, 8.324, 20.858], [10.295, 2.18, 24.572], [3.294, 7.427, 24.57], [5.045, 1.856, 22.757], [10.295, 7.43, 24.571], [10.445, 6.509, 14.527], [6.945, 8.323, 17.292], [0.468, 1.553, 15.602], [8.543, 9.832, 22.559], [0.009, 3.773, 17.102], [10.184, 0.394, 20.895], [8.724, 5.391, 18.799], [6.593, 3.363, 20.216], [8.544, 7.107, 22.756], [5.02, 1.028, 18.982], [6.379, 0.32, 16.414], [8.535, 9.527, 20.526], [3.35, 5.759, 20.926], [2.613, 2.686, 17.195], [10.297, 1.869, 18.062], [6.795, 0.742, 23.047], [2.466, 4.752, 15.44], [3.215, 0.238, 20.777], [10.294, 9.871, 24.513], [1.546, 8.578, 24.144], [5.045, 9.829, 22.562], [1.546, 1.859, 22.756], [8.193, 9.942, 16.91], [3.057, 1.705, 18.915], [5.046, 4.58, 22.562], [6.796, 2.178, 24.573], [6.796, 9.869, 24.518], [5.046, 8.575, 24.146], [1.173, 2.787, 19.521], [8.545, 1.858, 22.756], [3.295, 0.742, 23.048], [1.27, 9.755, 20.481], [1.545, 7.108, 22.755], [6.595, 7.443, 19.056], [10.294, 5.993, 23.048], [5.046, 3.327, 24.145], [1.265, 8.432, 16.04], [5.862, 6.126, 11.281], [6.93, 2.214, 15.515], [7.982, 4.94, 16.025], [8.728, 5.164, 13.823], [1.635, 6.242, 13.064], [0.153, 1.719, 13.03], [10.156, 10.267, 17.446], [10.129, 6.63, 17.095], [6.717, 6.067, 14.046], [4.891, 9.241, 16.662], [9.261, 5.032, 17.168], [1.35, 9.567, 17.458], [2.625, 1.266, 15.337], [1.751, 4.295, 17.014], [5.472, 5.764, 18.58], [7.551, 5.838, 10.867], [2.937, 10.383, 17.022], [8.926, 2.643, 19.448], [5.823, 5.143, 16.36], [3.625, 3.362, 19.972], [8.476, 9.344, 14.028], [3.54, 4.028, 14.197], [1.354, 8.406, 18.854], [9.281, 9.313, 12.558], [8.64, 7.934, 19.177], [5.075, 7.215, 15.662], [9.184, 8.574, 15.502], [6.258, 3.133, 17.41], [5.478, 10.433, 12.254]]}, "structure_after_r2SCAN": {"cell_angstrom": [10.5, 10.5, 30.0], "elements": "O O Si O O O O O O Si Si Si Si O O Si O Si O O O Si Si O O Si O O Si O O O O Si O Si Si O O Si O O O O O O O O Si O O O Si O O O O Si Si Si Si O Si Si O O O O O Si O O Hf O O Hf O Hf Hf O O O Hf Hf O O Hf O Hf O Hf O O O Hf O Hf O O O O O Hf O O O O O O O O O O O O O O O O Hf O O Hf Hf O O O Hf O O Hf Hf O O O Hf O O Hf Hf O Hf Hf Hf O O Ho O Ho Ho O O O O Ho Al Al Ho Al O Al O O Ho O Al Al O O O O O O O", "tags": "110010010100100011101110111010101001111001101001011001010110000100111010212121212121211122222212111112212222111211112111111211222211222212212122111111111111111111111111111111", "positions_angstrom": [[2.097, 5.413, 18.228], [4.249, 8.594, 10.015], [0.344, 5.976, 6.353], [9.718, 9.804, 5.542], [5.097, 1.77, 10.394], [4.152, 6.838, 8.04], [7.251, 0.693, 5.426], [9.525, 2.34, 10.175], [0.529, 8.757, 7.66], [10.084, 8.093, 11.357], [0.458, 9.596, 9.032], [3.5, 6.407, 6.613], [4.642, 5.719, 11.39], [6.832, 5.11, 6.903], [0.654, 3.058, 8.085], [5.507, 4.121, 6.772], [7.436, 1.679, 11.771], [10.193, 1.698, 14.312], [7.983, 5.737, 9.221], [6.113, 8.684, 8.046], [4.254, 10.088, 14.378], [5.418, 3.245, 9.792], [8.182, 2.876, 10.905], [4.323, 5.068, 6.156], [9.236, 2.998, 14.253], [2.765, 8.314, 10.799], [4.153, 5.33, 12.924], [5.189, 3.599, 8.28], [0.477, 2.122, 9.424], [5.562, 2.706, 5.9], [0.992, 4.336, 12.527], [8.28, 10.356, 7.629], [9.057, 0.491, 14.488], [6.818, 10.139, 8.312], [4.544, 0.043, 5.51], [6.307, 7.467, 14.037], [4.491, 9.413, 12.919], [6.935, 10.402, 9.902], [9.805, 8.908, 9.96], [5.759, 1.071, 6.063], [3.595, 9.379, 7.66], [3.302, 6.655, 11.083], [7.037, 3.318, 9.868], [9.48, 6.137, 7.283], [7.242, 8.795, 14.042], [8.721, 3.647, 7.633], [3.735, 7.748, 5.651], [1.842, 9.242, 9.826], [0.486, 8.895, 6.026], [1.556, 2.436, 10.648], [9.074, 6.825, 11.651], [1.92, 6.02, 6.831], [4.563, 8.34, 8.464], [8.372, 4.279, 11.728], [1.916, 9.595, 5.581], [4.521, 4.281, 10.644], [0.292, 7.362, 5.457], [6.222, 0.791, 11.043], [10.85, 7.649, 15.516], [8.717, 0.44, 6.158], [3.476, 9.358, 6.032], [0.119, 4.393, 5.874], [10.071, 3.192, 6.868], [1.544, 2.824, 12.261], [9.642, 1.796, 6.156], [0.574, 0.648, 8.656], [2.956, 2.709, 13.202], [3.054, 9.143, 12.212], [5.112, 7.917, 13.015], [8.234, 5.179, 7.77], [1.14, 7.536, 11.459], [5.866, 0.78, 7.659], [7.27, 6.061, 22.725], [8.845, 1.717, 16.885], [5.521, 7.175, 22.434], [7.411, 1.972, 18.525], [7.269, 4.688, 24.197], [5.533, 4.838, 19.998], [2.023, 3.398, 23.825], [7.178, 8.661, 20.456], [3.772, 4.689, 24.196], [5.355, 8.73, 18.661], [9.022, 8.648, 23.821], [5.682, 10.109, 20.093], [2.024, 9.903, 22.238], [8.152, 10.485, 18.568], [8.839, 4.415, 20.141], [7.307, 0.741, 20.658], [3.77, 6.061, 22.722], [3.771, 9.938, 24.197], [10.771, 0.815, 22.721], [10.771, 4.691, 24.198], [3.771, 2.248, 24.252], [7.271, 7.498, 24.25], [2.279, 4.534, 20.004], [2.023, 4.652, 22.241], [10.847, 7.054, 18.983], [7.321, 5.91, 20.552], [10.878, 5.567, 20.476], [1.81, 0.567, 18.539], [5.435, 3.497, 14.761], [9.019, 4.653, 22.242], [9.022, 3.397, 23.825], [10.809, 8.4, 20.559], [10.771, 2.25, 24.249], [3.77, 7.497, 24.248], [5.521, 1.926, 22.434], [10.771, 7.501, 24.249], [10.835, 6.601, 14.27], [7.342, 8.378, 17.007], [0.82, 1.558, 15.5], [9.02, 9.902, 22.237], [0.44, 3.835, 16.835], [10.649, 0.474, 20.577], [9.174, 5.481, 18.516], [7.051, 3.447, 19.934], [9.021, 7.177, 22.433], [5.476, 1.11, 18.678], [6.753, 0.354, 16.099], [8.997, 9.613, 20.202], [3.824, 5.828, 20.61], [3.049, 2.735, 16.836], [10.72, 1.911, 17.775], [7.271, 0.812, 22.724], [2.79, 4.843, 15.149], [3.677, 0.315, 20.454], [10.77, 9.941, 24.191], [2.022, 8.648, 23.821], [5.521, 9.899, 22.24], [2.023, 1.929, 22.434], [8.575, 9.992, 16.654], [3.503, 1.743, 18.557], [5.522, 4.65, 22.239], [7.272, 2.248, 24.25], [7.272, 9.939, 24.196], [5.522, 8.645, 23.823], [1.653, 2.846, 19.196], [9.021, 1.929, 22.433], [3.771, 0.812, 22.725], [1.737, 9.826, 20.174], [2.021, 7.178, 22.432], [7.05, 7.513, 18.773], [10.77, 6.063, 22.725], [5.522, 3.397, 23.823], [1.64, 8.575, 15.755], [6.126, 6.231, 11.193], [7.296, 2.239, 15.258], [8.456, 5.038, 15.763], [9.154, 5.17, 13.622], [2.05, 6.161, 12.97], [0.597, 1.665, 12.95], [10.524, 10.272, 17.275], [10.618, 6.693, 16.835], [7.118, 6.088, 13.84], [5.292, 9.282, 16.408], [9.725, 5.11, 16.903], [1.757, 9.642, 17.209], [2.95, 1.227, 15.075], [2.172, 4.344, 16.734], [5.961, 5.827, 18.264], [7.79, 5.85, 10.884], [3.374, 10.492, 16.841], [9.377, 2.72, 19.161], [6.31, 5.208, 16.074], [4.098, 3.448, 19.578], [8.859, 9.338, 13.837], [3.941, 4.027, 14.045], [1.836, 8.462, 18.569], [9.866, 9.169, 12.517], [9.101, 8.027, 18.852], [5.496, 7.253, 15.458], [9.533, 8.583, 15.319], [6.723, 3.222, 17.128], [5.511, 10.41, 12.159]]}, "notes_on_the_results": {"known_limit": "Where our DFT code holds a lanthanide's 4f shell in the core, it uses pslibrary's PAW files with an added f projector. That projector was set by agreement with VASP, so a repeat in VASP isn't wholly independent. "}, "run_times": ["melt and quench of 2 cells with the learned potential PET-MAD, 64 runs (174 atoms): 2,247 to 5,195 s each on 4 vCPUs (AMD EPYC, Intel Xeon).", "r²SCAN relaxation in our DFT code, 128 runs (174 atoms): 154 to 872 s each on 16 vCPUs (AMD EPYC, Intel Xeon).", "HSE06 single point in our DFT code, 4 runs (174 atoms): 819 to 1,365 s each on 16 vCPUs (AMD EPYC, Intel Xeon)."]}